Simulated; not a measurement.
{"material": "amorphous SiO₂/largely crystalline HfO₂ with an oxide layer of Po", "family": "dipole layers between amorphous silica and largely crystalline hafnia", "design": {"dopant": "Po", "codopant": null, "share": 50}, "added_cations_1e14_per_cm2": {"Po": 7.26}, "method": "Learned potentials made this structure. NEP89 quenched the two films, and PET-MAD relaxed them, and then, with every mass set to 25 u, melted the middle of the stack at 5000 K, held it at 3200 K for 4.5 ps, cooled it to 1400 K in 9 ps and then to 100 K, and relaxed it. r²SCAN at 500 eV (PAW, Γ point, dipole correction) then relaxed it for up to 12 steps, towards 0.12 eV/Å. Atoms tagged 0 stayed where the potentials put them, and those tagged 2 moved as one body. The undoped stacks' and crystalline oxides' values were calculated beforehand in the DFT code, with the same PAW files. A threshold shift is the vacuum step of a blank, which is the same stack with a layer of HfO₂, less this stack's.", "check_against_measurements": "This method missed its check: for six elements, differences between mean shifts were 0.32 V off, where 0.25 was allowed and predicting no change gives 0.44. That supports a large change's direction, and not its size. The other quantities are unchecked. No measured shift was compared for Po.", "limits": "There is no silicon channel, gate metal or fixed charge, and the layer was put at the interface by hand. The potentials have no explicit long-range electrostatics. PET-MAD's energies favour large dipoles more than r²SCAN's do, so it probably exaggerates differences between layers. The slab's free faces can set its gap. The melt's height is fixed by an assumed volume for each oxide, which the added thickness mostly repeats.", "note": "This is one small glass. Its step scatters from glass to glass by 0.6 to 1.2 V, depending on the layer, so only the mean of many is a prediction. A state's shares are as the DFT code divides it among the atoms, and another division would give other shares.", "zero_of_the_shifts": "The blank only adds HfO₂ to HfO₂, which should shift nothing, yet its vacuum step lies 0.26 ± 0.05 V from that of the stack with no layer, for an unknown cause. So the zero of these shifts is unsure by about that much, and those from the blank were mostly more negative than the measured ones.", "threshold_shift_of_all_cells_V": {"mean": -0.785, "standard_error": 0.059, "cells": 126, "mean_from_the_stack_with_no_layer": -0.517}, "r2SCAN": {"vacuum_step_hafnia_less_silica_eV": 0.089, "slab_gap_eV": 1.658, "highest_filled_state_shares": {"O": 0.96, "Si": 0.0, "Hf": 0.04, "Po": 0.0}, "lowest_empty_state_shares": {"O": 0.42, "Si": 0.01, "Hf": 0.03, "Po": 0.54}, "threshold_shift_V": -1.511, "largest_force_left_eV_per_angstrom": 0.078, "dopants": {"Po": {"effective_coordination_number": 4.07, "oxygen_bond_angstrom": 2.099, "share_of_its_oxygens_on_Si": 0.48, "share_of_its_oxygens_on_Hf": 0.44}}, "Si_O_Si_bridges": 38, "oxygens_on_one_Si": 20, "O_O_bonds": 0}, "structure_from_the_learned_potentials": {"cell_angstrom": [10.5, 10.5, 30.0], "elements": "O O Si O O O O O O Si Si O Si Si Si O O O Si O O O Si O O O Si Si O O Si O O O Si O Si O O Si O O O O O Si O Si O Si Si O O Si Si Si O O O O O Si O O O O Si Si O O O O Hf Hf O Hf O O Hf O Hf O O Hf Hf O Hf O Hf O O O O O O Hf O O O O O Hf O Hf O O Hf Hf O O Hf O O O O O O O O O Hf O O O O Hf O O Hf Hf Hf O O Hf O Hf Hf O O O O O Hf O O O O Po O Po Po O Po Po O Po Po Po O O O O O O O O O O", "tags": "100001000111110101000100000111101001000111011101100111001001000100101010111212121111222121222211111122111121212122212122121122121111222222221122111111111111111111111111", "positions_angstrom": [[5.415, 4.31, 10.434], [2.27, 1.735, 8.623], [4.449, 5.534, 6.425], [8.019, 7.15, 5.433], [8.524, 3.012, 6.657], [1.19, 7.53, 10.802], [5.318, 6.712, 5.684], [0.569, 9.319, 8.873], [6.514, 10.289, 7.923], [2.791, 0.754, 9.806], [2.001, 4.4, 12.704], [5.763, 8.705, 9.9], [3.07, 1.933, 19.89], [0.172, 8.462, 15.156], [6.81, 8.898, 8.74], [3.18, 10.401, 16.41], [5.598, 1.404, 6.06], [8.334, 9.033, 9.389], [6.651, 0.181, 6.325], [6.735, 7.722, 7.63], [9.37, 0.597, 8.076], [1.576, 0.707, 10.883], [8.494, 4.187, 7.77], [1.124, 5.967, 8.548], [9.398, 8.479, 7.124], [2.342, 7.92, 7.402], [1.857, 1.486, 7.035], [9.49, 3.884, 10.389], [4.099, 1.26, 10.592], [0.825, 5.137, 13.604], [6.864, 7.982, 15.51], [7.057, 4.287, 8.47], [4.601, 5.217, 15.939], [2.818, 5.676, 6.331], [5.484, 4.293, 8.815], [6.252, 0.67, 15.864], [4.62, 2.615, 6.558], [8.17, 0.663, 5.888], [8.886, 5.684, 7.354], [5.413, 8.567, 11.466], [8.717, 6.186, 12.923], [10.454, 0.833, 12.929], [1.88, 10.378, 6.803], [3.976, 7.889, 11.554], [10.229, 2.591, 10.991], [1.09, 6.008, 10.232], [4.791, 5.529, 8.02], [0.791, 1.733, 11.843], [10.462, 8.549, 13.526], [1.972, 9.331, 8.036], [1.638, 6.504, 7.082], [7.313, 8.798, 16.827], [3.361, 4.575, 13.558], [6.523, 3.698, 11.485], [9.27, 1.555, 6.753], [6.573, 7.714, 6.011], [2.095, 5.083, 11.195], [0.367, 1.914, 6.476], [4.869, 4.063, 5.825], [7.864, 8.668, 14.35], [4.868, 2.918, 8.159], [9.285, 6.987, 6.471], [3.149, 9.836, 9.028], [8.004, 4.05, 10.975], [9.59, 3.572, 8.798], [6.321, 9.27, 5.538], [5.164, 1.175, 11.789], [9.541, 9.507, 8.38], [2.797, 9.943, 13.04], [3.066, 2.214, 6.238], [10.153, 5.341, 10.596], [0.346, 6.641, 6.08], [0.486, 4.076, 20.564], [8.484, 1.395, 19.97], [5.305, 8.375, 15.051], [3.159, 0.639, 23.03], [6.758, 0.753, 20.869], [8.409, 9.731, 22.551], [5.067, 4.604, 20.369], [6.658, 7.326, 24.565], [8.334, 10.478, 16.835], [3.862, 7.898, 17.346], [9.934, 5.79, 20.946], [5.539, 9.618, 20.437], [10.159, 5.887, 23.041], [3.155, 4.512, 24.515], [8.412, 3.222, 24.138], [4.147, 2.872, 20.556], [4.91, 8.474, 24.135], [8.972, 1.438, 15.525], [1.41, 7.003, 22.749], [4.908, 1.757, 22.744], [4.909, 7.005, 22.747], [3.157, 9.763, 24.498], [6.936, 8.351, 20.317], [8.217, 6.818, 20.196], [3.24, 0.403, 20.438], [9.405, 0.127, 18.545], [7.913, 5.915, 18.422], [9.617, 8.146, 19.638], [10.157, 7.325, 24.564], [3.159, 5.886, 23.041], [6.012, 3.582, 18.714], [3.324, 9.584, 18.42], [7.02, 6.398, 15.752], [1.585, 0.262, 18.271], [6.658, 5.889, 23.038], [0.283, 9.655, 19.632], [10.163, 2.072, 24.558], [2.107, 6.103, 17.083], [8.409, 8.476, 24.136], [10.118, 6.955, 15.578], [8.414, 4.481, 22.558], [1.413, 1.756, 22.739], [1.404, 9.728, 22.551], [1.598, 2.528, 19.946], [6.661, 9.768, 24.507], [7.481, 1.424, 18.114], [4.914, 9.729, 22.552], [10.164, 4.515, 24.516], [3.019, 6.658, 19.096], [3.159, 2.069, 24.565], [6.665, 5.647, 20.958], [3.366, 5.707, 20.838], [4.905, 4.479, 22.559], [4.908, 3.222, 24.14], [1.766, 2.789, 12.582], [6.66, 4.515, 24.509], [5.683, 1.956, 17.515], [4.916, 3.703, 14.504], [6.299, 5.175, 17.336], [4.098, 8.321, 19.849], [8.408, 7.006, 22.747], [10.161, 0.637, 23.032], [6.659, 2.075, 24.561], [1.409, 8.472, 24.136], [6.659, 0.64, 23.033], [3.162, 7.323, 24.567], [10.158, 9.766, 24.506], [8.41, 1.756, 22.745], [3.965, 2.154, 15.659], [1.738, 8.296, 19.024], [1.412, 3.221, 24.137], [1.409, 4.477, 22.556], [1.776, 8.425, 15.296], [6.298, 3.454, 16.135], [6.474, 2.04, 11.355], [0.035, 6.123, 17.652], [4.797, 5.757, 18.634], [8.604, 1.44, 13.6], [2.118, 1.633, 16.768], [9.164, 3.304, 13.373], [3.362, 6.926, 15.641], [4.585, 0.04, 14.742], [5.577, 10.11, 12.099], [8.528, 8.084, 12.492], [9.471, 5.064, 14.546], [2.22, 8.1, 12.648], [9.348, 3.141, 20.021], [10.242, 4.447, 16.615], [10.072, 0.521, 20.924], [6.208, 4.092, 13.015], [5.148, 0.029, 18.584], [6.506, 7.638, 12.183], [4.759, 1.806, 13.243], [1.328, 5.217, 19.147], [10.022, 9.559, 16.1], [3.51, 2.109, 18.219]]}, "structure_after_r2SCAN": {"cell_angstrom": [10.5, 10.5, 30.0], "elements": "O O Si O O O O O O Si Si O Si Si Si O O O Si O O O Si O O O Si Si O O Si O O O Si O Si O O Si O O O O O Si O Si O Si Si O O Si Si Si O O O O O Si O O O O Si Si O O O O Hf Hf O Hf O O Hf O Hf O O Hf Hf O Hf O Hf O O O O O O Hf O O O O O Hf O Hf O O Hf Hf O O Hf O O O O O O O O O Hf O O O O Hf O O Hf Hf Hf O O Hf O Hf Hf O O O O O Hf O O O O Po O Po Po O Po Po O Po Po Po O O O O O O O O O O", "tags": "100001000111110101000100000111101001000111011101100111001001000100101010111212121111222121222211111122111121212122212122121122121111222222221122111111111111111111111111", "positions_angstrom": [[5.432, 4.263, 10.433], [2.27, 1.735, 8.623], [4.449, 5.534, 6.425], [8.019, 7.15, 5.433], [8.524, 3.012, 6.657], [1.228, 7.472, 10.794], [5.318, 6.712, 5.684], [0.569, 9.319, 8.873], [6.514, 10.289, 7.923], [2.801, 0.745, 9.8], [2.053, 4.281, 12.684], [5.702, 8.655, 9.826], [3.262, 1.428, 19.777], [0.334, 8.178, 15.102], [6.81, 8.898, 8.74], [3.356, 9.988, 16.273], [5.598, 1.404, 6.06], [8.33, 9.038, 9.394], [6.651, 0.181, 6.325], [6.735, 7.722, 7.63], [9.37, 0.597, 8.076], [1.591, 0.652, 10.867], [8.494, 4.187, 7.77], [1.124, 5.967, 8.548], [9.398, 8.479, 7.124], [2.342, 7.92, 7.402], [1.857, 1.486, 7.035], [9.509, 3.854, 10.391], [4.124, 1.21, 10.584], [0.886, 5.038, 13.559], [6.974, 7.702, 15.416], [7.057, 4.287, 8.47], [4.767, 4.884, 15.886], [2.818, 5.676, 6.331], [5.484, 4.293, 8.815], [6.384, 0.342, 15.723], [4.62, 2.615, 6.558], [8.17, 0.663, 5.888], [8.886, 5.684, 7.354], [5.496, 8.443, 11.408], [8.813, 6.081, 12.862], [10.381, 0.691, 12.817], [1.88, 10.378, 6.803], [4.085, 7.752, 11.631], [10.237, 2.553, 10.974], [1.132, 5.952, 10.232], [4.791, 5.529, 8.02], [0.761, 1.648, 11.823], [10.59, 8.353, 13.481], [1.972, 9.331, 8.036], [1.638, 6.504, 7.082], [7.45, 8.47, 16.753], [3.42, 4.387, 13.543], [6.553, 3.608, 11.449], [9.27, 1.555, 6.753], [6.573, 7.714, 6.011], [2.144, 5.004, 11.179], [0.367, 1.914, 6.476], [4.869, 4.063, 5.825], [7.967, 8.473, 14.277], [4.868, 2.918, 8.159], [9.285, 6.987, 6.471], [3.149, 9.836, 9.028], [8.029, 4.016, 10.981], [9.59, 3.572, 8.798], [6.321, 9.27, 5.538], [5.253, 1.054, 11.711], [9.541, 9.507, 8.38], [2.83, 9.793, 13.045], [3.066, 2.214, 6.238], [10.195, 5.298, 10.602], [0.346, 6.641, 6.08], [0.699, 3.568, 20.444], [8.696, 0.892, 19.92], [5.43, 8.099, 14.931], [3.367, 0.077, 22.895], [6.954, 0.214, 20.736], [8.617, 9.168, 22.416], [5.247, 4.107, 20.261], [6.866, 6.763, 24.43], [8.526, 10.111, 16.75], [4.089, 7.483, 17.222], [10.154, 5.278, 20.793], [5.767, 9.075, 20.327], [10.366, 5.324, 22.906], [3.363, 3.95, 24.38], [8.62, 2.66, 24.003], [4.378, 2.337, 20.404], [5.118, 7.911, 24.0], [9.144, 1.12, 15.476], [1.618, 6.44, 22.614], [5.115, 1.195, 22.61], [5.117, 6.442, 22.612], [3.365, 9.2, 24.363], [7.156, 7.811, 20.184], [8.431, 6.275, 20.104], [3.386, -0.108, 20.299], [9.534, -0.388, 18.479], [8.2, 5.406, 18.262], [9.824, 7.567, 19.39], [10.365, 6.762, 24.429], [3.367, 5.323, 22.906], [6.176, 3.162, 18.566], [3.524, 9.146, 18.31], [7.156, 6.11, 15.645], [1.725, -0.255, 18.132], [6.866, 5.327, 22.904], [0.452, 9.12, 19.495], [10.371, 1.51, 24.423], [2.279, 5.706, 16.933], [8.617, 7.914, 24.001], [10.177, 6.751, 15.577], [8.622, 3.919, 22.424], [1.621, 1.194, 22.604], [1.612, 9.166, 22.416], [1.804, 2.047, 19.759], [6.869, 9.206, 24.372], [7.667, 1.017, 18.035], [5.122, 9.167, 22.417], [10.372, 3.952, 24.381], [3.226, 6.19, 18.976], [3.367, 1.507, 24.43], [6.883, 5.099, 20.802], [3.529, 5.173, 20.684], [5.112, 3.916, 22.424], [5.116, 2.659, 24.005], [1.756, 2.679, 12.571], [6.867, 3.953, 24.374], [5.87, 1.51, 17.45], [4.972, 3.394, 14.464], [6.49, 4.765, 17.226], [4.284, 7.846, 19.718], [8.615, 6.443, 22.612], [10.369, 0.075, 22.897], [6.867, 1.513, 24.426], [1.617, 7.91, 24.001], [6.867, 0.077, 22.898], [3.369, 6.76, 24.432], [10.366, 9.204, 24.372], [8.618, 1.194, 22.61], [3.989, 1.81, 15.54], [1.94, 7.808, 18.875], [1.62, 2.659, 24.002], [1.617, 3.915, 22.421], [1.942, 8.015, 15.128], [6.427, 3.062, 15.994], [6.526, 1.954, 11.249], [0.196, 5.702, 17.597], [5.02, 5.336, 18.534], [8.599, 1.261, 13.627], [2.232, 1.152, 16.715], [9.144, 3.112, 13.462], [3.544, 6.546, 15.544], [4.707, -0.239, 14.631], [5.679, 9.994, 12.016], [8.66, 7.95, 12.424], [9.531, 4.926, 14.502], [2.277, 7.952, 12.637], [9.575, 2.63, 19.892], [10.392, 4.132, 16.376], [10.29, -0.013, 20.792], [6.237, 3.921, 12.992], [5.353, -0.44, 18.472], [6.672, 7.538, 11.998], [4.885, 1.591, 13.198], [1.474, 4.714, 18.964], [10.294, 9.332, 16.042], [3.679, 1.562, 18.097]]}, "run_times": ["melt and quench of 2 cells with the learned potential PET-MAD, 64 runs (168 atoms): 2,073 to 5,626 s each on 4 vCPUs (AMD EPYC, Intel Xeon).", "r²SCAN relaxation, 128 runs (168 atoms): 518 to 2,267 s each on 16 vCPUs (AMD EPYC, Intel Xeon).", "HSE06 single point, 4 runs (168 atoms): 678 to 897 s each on 16 vCPUs (AMD EPYC)."]}